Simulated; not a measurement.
{"series": "Crystals in Immm with 2+2 B and 1+2 X in the primitive cell: Hall coefficients", "what_changes": "the element X, and at times its site or the structure's type", "about": "These values are gathered from the members' own records, and the series may have further members that aren't given here. A pair of members is compared in the methods that have both. The methods disagree on it if two put it in opposite orders, each by more than any stated margin, and it's otherwise too close to tell if one is within that margin. Signs are counted likewise. A percentage is null where the mean size is within the margin. Agreement between methods doesn't show that they're right.", "quantities": [{"quantity": "the mean weak-field Hall coefficient at 295 K, for equal mean free paths, in 1e-10 m³/C", "methods_and_checks": ["Plane-wave PAW DFT, on perfect crystals at zero pressure, some of which may really be disordered, or stable only at another pressure or temperature. The main method is r²SCAN. Every method takes the main one's 0 K lattice. The transport is semiclassical, and the scattering isn't calculated: all states are assumed to have equal paths. The mean is a third of the Hall tensor's trace, and is negative for electrons. Our Hall coefficients missed their lab check, which was fixed beforehand for equal paths. In 15 nonmagnetic compounds at room temperature, two of them silicides and none an aluminide, the main method's differed from the measured ones by a median 59%, with one sign wrong, and 5 of 14 elements' signs were wrong too. For equal times the compounds' differed by 57%, with no sign wrong. With the phonons' own scattering they differed by 39%, with no sign wrong, in the 14 that gave a value. Most of the measurements are of films or were read off figures, and three doubtful ones were left out. Other studies of three of our worst misses, which we looked for only afterwards, differ from those used by up to tenfold and lie nearer to ours, so these figures may overstate our errors up to twofold."], "members": [{"member": "Ti3B4 (Immm)", "note": "In HSE06 the program warned of a possible lower state, with a gap or unpaired spins, though true metals can get that warning too. None was searched for. In r²SCAN its ρλ differs 2.5-fold between directions, so a polycrystal's Hall coefficient can lie far from this mean.", "r²SCAN": 1.36, "PBEsol": 1.11, "LAK": 1.38, "HSE06": 2.0}, {"member": "V3B4 (Immm)", "note": "In HSE06 the program warned of a possible lower state, with a gap or unpaired spins, though true metals can get that warning too. None was searched for.", "r²SCAN": -1.42, "PBEsol": -1.42, "LAK": -1.42, "HSE06": -1.48}, {"member": "Nb3B4 (Immm)", "r²SCAN": -1.31, "PBEsol": -1.28, "LAK": -1.34, "HSE06": -1.22, "r²SCAN with spin–orbit coupling": -1.3}, {"member": "Ta3B4 (Immm)", "note": "For a field along at least one axis, the Hall coefficient's sign depends on the scattering.", "r²SCAN": -1.25, "PBEsol": -1.26, "LAK": -1.39, "HSE06": -1.15, "r²SCAN with spin–orbit coupling": -1.29}], "agreement": {"margin": 0.05, "all methods": {"on_each_member's_sign": {"agree": 4, "disagree": 0}, "on_each_pair's_order": {"agree": 4, "disagree": 0, "too_close_to_tell": 2}}, "PBEsol against r²SCAN": {"on_each_member's_sign": {"agree": 4, "disagree": 0}, "on_each_pair's_order": {"agree": 5, "disagree": 0, "too_close_to_tell": 1}, "mean_difference": -0.0575, "mean_absolute_difference_as_percent_of_the_mean_size": 5.4, "mean_absolute_difference_in_changes_between_members_as_percent_of_their_mean_size": 10.1}, "LAK against r²SCAN": {"on_each_member's_sign": {"agree": 4, "disagree": 0}, "on_each_pair's_order": {"agree": 4, "disagree": 0, "too_close_to_tell": 2}, "mean_difference": -0.0375, "mean_absolute_difference_as_percent_of_the_mean_size": 3.6, "mean_absolute_difference_in_changes_between_members_as_percent_of_their_mean_size": 6.1}, "HSE06 against r²SCAN": {"on_each_member's_sign": {"agree": 4, "disagree": 0}, "on_each_pair's_order": {"agree": 6, "disagree": 0}, "mean_difference": 0.193, "mean_absolute_difference_as_percent_of_the_mean_size": 16.7, "mean_absolute_difference_in_changes_between_members_as_percent_of_their_mean_size": 25.1}, "r²SCAN with spin–orbit coupling against r²SCAN": {"on_each_member's_sign": {"agree": 2, "disagree": 0}, "on_each_pair's_order": {"agree": 0, "disagree": 0, "too_close_to_tell": 1}, "mean_difference": -0.015, "mean_absolute_difference_as_percent_of_the_mean_size": 2.0, "mean_absolute_difference_in_changes_between_members_as_percent_of_their_mean_size": 83.3}}}, {"quantity": "the mean weak-field Hall coefficient at 295 K, for equal relaxation times, in 1e-10 m³/C", "methods_and_checks": ["Plane-wave PAW DFT, on perfect crystals at zero pressure, some of which may really be disordered, or stable only at another pressure or temperature. The main method is r²SCAN. Every method takes the main one's 0 K lattice. The transport is semiclassical, and the scattering isn't calculated: all states are assumed to have equal times. The mean is a third of the Hall tensor's trace, and is negative for electrons. Our Hall coefficients missed their lab check, which was fixed beforehand for equal paths. In 15 nonmagnetic compounds at room temperature, two of them silicides and none an aluminide, the main method's differed from the measured ones by a median 59%, with one sign wrong, and 5 of 14 elements' signs were wrong too. For equal times the compounds' differed by 57%, with no sign wrong. With the phonons' own scattering they differed by 39%, with no sign wrong, in the 14 that gave a value. Most of the measurements are of films or were read off figures, and three doubtful ones were left out. Other studies of three of our worst misses, which we looked for only afterwards, differ from those used by up to tenfold and lie nearer to ours, so these figures may overstate our errors up to twofold."], "members": [{"member": "Ti3B4 (Immm)", "note": "In HSE06 the program warned of a possible lower state, with a gap or unpaired spins, though true metals can get that warning too. None was searched for. In r²SCAN its ρλ differs 2.5-fold between directions, so a polycrystal's Hall coefficient can lie far from this mean.", "r²SCAN": 0.45, "PBEsol": 0.343, "LAK": 0.425, "HSE06": 0.745}, {"member": "V3B4 (Immm)", "note": "In HSE06 the program warned of a possible lower state, with a gap or unpaired spins, though true metals can get that warning too. None was searched for.", "r²SCAN": -2.06, "PBEsol": -1.98, "LAK": -2.04, "HSE06": -2.17}, {"member": "Nb3B4 (Immm)", "r²SCAN": -1.6, "PBEsol": -1.59, "LAK": -1.61, "HSE06": -1.59, "r²SCAN with spin–orbit coupling": -1.61}, {"member": "Ta3B4 (Immm)", "note": "For a field along at least one axis, the Hall coefficient's sign depends on the scattering.", "r²SCAN": -1.66, "PBEsol": -1.64, "LAK": -1.74, "HSE06": -1.68, "r²SCAN with spin–orbit coupling": -1.92}], "agreement": {"margin": 0.05, "all methods": {"on_each_member's_sign": {"agree": 4, "disagree": 0}, "on_each_pair's_order": {"agree": 5, "disagree": 0, "too_close_to_tell": 1}}, "PBEsol against r²SCAN": {"on_each_member's_sign": {"agree": 4, "disagree": 0}, "on_each_pair's_order": {"agree": 5, "disagree": 0, "too_close_to_tell": 1}, "mean_difference": 0.00075, "mean_absolute_difference_as_percent_of_the_mean_size": 3.8, "mean_absolute_difference_in_changes_between_members_as_percent_of_their_mean_size": 7.5}, "LAK against r²SCAN": {"on_each_member's_sign": {"agree": 4, "disagree": 0}, "on_each_pair's_order": {"agree": 6, "disagree": 0}, "mean_difference": -0.0238, "mean_absolute_difference_as_percent_of_the_mean_size": 2.3, "mean_absolute_difference_in_changes_between_members_as_percent_of_their_mean_size": 4.2}, "HSE06 against r²SCAN": {"on_each_member's_sign": {"agree": 4, "disagree": 0}, "on_each_pair's_order": {"agree": 6, "disagree": 0}, "mean_difference": 0.0438, "mean_absolute_difference_as_percent_of_the_mean_size": 7.5, "mean_absolute_difference_in_changes_between_members_as_percent_of_their_mean_size": 16.4}, "r²SCAN with spin–orbit coupling against r²SCAN": {"on_each_member's_sign": {"agree": 2, "disagree": 0}, "on_each_pair's_order": {"agree": 1, "disagree": 0}, "mean_difference": -0.135, "mean_absolute_difference_as_percent_of_the_mean_size": 8.3, "mean_absolute_difference_in_changes_between_members_as_percent_of_their_mean_size": 416.7}}}, {"quantity": "the mean weak-field Hall coefficient at 295 K, for the phonons' own scattering, in 1e-10 m³/C", "methods_and_checks": ["Plane-wave PAW DFT, on perfect crystals at zero pressure, some of which may really be disordered, or stable only at another pressure or temperature. The main method is r²SCAN. The linearised Boltzmann equation was solved at 295 K, at each functional's own 0 K lattice and without spin–orbit coupling, with harmonic phonons and their couplings from density-functional perturbation theory. It leaves out thermal expansion, anharmonicity, defects and all other scattering. The mean is a third of the Hall tensor's trace, and is negative for electrons. Our Hall coefficients missed their lab check, which was fixed beforehand for equal paths. In 15 nonmagnetic compounds at room temperature, two of them silicides and none an aluminide, the main method's differed from the measured ones by a median 59%, with one sign wrong, and 5 of 14 elements' signs were wrong too. For equal times the compounds' differed by 57%, with no sign wrong. With the phonons' own scattering they differed by 39%, with no sign wrong, in the 14 that gave a value. Most of the measurements are of films or were read off figures, and three doubtful ones were left out. Other studies of three of our worst misses, which we looked for only afterwards, differ from those used by up to tenfold and lie nearer to ours, so these figures may overstate our errors up to twofold."], "members": [{"member": "Ti3B4 (Immm)", "note": "In HSE06 the program warned of a possible lower state, with a gap or unpaired spins, though true metals can get that warning too. None was searched for. In r²SCAN its ρλ differs 2.5-fold between directions, so a polycrystal's Hall coefficient can lie far from this mean. In r²SCAN the program puts the Hall tensor's numerical error at over 5%.", "r²SCAN": 0.609}, {"member": "V3B4 (Immm)", "note": "In HSE06 the program warned of a possible lower state, with a gap or unpaired spins, though true metals can get that warning too. None was searched for.", "r²SCAN": -1.9}, {"member": "Nb3B4 (Immm)", "r²SCAN": -1.35}, {"member": "Ta3B4 (Immm)", "r²SCAN": -1.43}]}, {"quantity": "the transverse magnetoresistance at 295 K, in 10 T and for a path of 10 nm, in %", "methods_and_checks": ["Plane-wave PAW DFT, on perfect crystals at zero pressure, some of which may really be disordered, or stable only at another pressure or temperature. The main method is r²SCAN. Every method takes the main one's 0 K lattice. The transport is semiclassical, and the scattering isn't calculated: all states are assumed to have equal paths. It's a mean over three axes at right angles, and has no lab check."], "members": [{"member": "Ti3B4 (Immm)", "note": "In HSE06 the program warned of a possible lower state, with a gap or unpaired spins, though true metals can get that warning too. None was searched for.", "r²SCAN": 1.3, "PBEsol": 1.3, "LAK": 1.4, "HSE06": 1.4}, {"member": "V3B4 (Immm)", "note": "In HSE06 the program warned of a possible lower state, with a gap or unpaired spins, though true metals can get that warning too. None was searched for.", "r²SCAN": 1.3, "PBEsol": 1.2, "LAK": 1.3, "HSE06": 1.3}, {"member": "Nb3B4 (Immm)", "r²SCAN": 1.7, "PBEsol": 1.7, "LAK": 1.8, "HSE06": 1.7, "r²SCAN with spin–orbit coupling": 1.6}, {"member": "Ta3B4 (Immm)", "r²SCAN": 1.7, "PBEsol": 1.7, "LAK": 1.8, "HSE06": 1.7, "r²SCAN with spin–orbit coupling": 1.4}], "agreement": {"margin": 0.01, "all methods": {"on_each_member's_sign": {"agree": 4, "disagree": 0}, "on_each_pair's_order": {"agree": 4, "disagree": 0, "too_close_to_tell": 2}}, "PBEsol against r²SCAN": {"on_each_member's_sign": {"agree": 4, "disagree": 0}, "on_each_pair's_order": {"agree": 4, "disagree": 0, "too_close_to_tell": 2}, "mean_difference": -0.025, "mean_absolute_difference_as_percent_of_the_mean_size": 1.7, "mean_absolute_difference_in_changes_between_members_as_percent_of_their_mean_size": 18.8}, "LAK against r²SCAN": {"on_each_member's_sign": {"agree": 4, "disagree": 0}, "on_each_pair's_order": {"agree": 4, "disagree": 0, "too_close_to_tell": 2}, "mean_difference": 0.075, "mean_absolute_difference_as_percent_of_the_mean_size": 5.0, "mean_absolute_difference_in_changes_between_members_as_percent_of_their_mean_size": 18.8}, "HSE06 against r²SCAN": {"on_each_member's_sign": {"agree": 4, "disagree": 0}, "on_each_pair's_order": {"agree": 4, "disagree": 0, "too_close_to_tell": 2}, "mean_difference": 0.025, "mean_absolute_difference_as_percent_of_the_mean_size": 1.7, "mean_absolute_difference_in_changes_between_members_as_percent_of_their_mean_size": 18.7}, "r²SCAN with spin–orbit coupling against r²SCAN": {"on_each_member's_sign": {"agree": 2, "disagree": 0}, "on_each_pair's_order": {"agree": 0, "disagree": 0, "too_close_to_tell": 1}, "mean_difference": -0.2, "mean_absolute_difference_as_percent_of_the_mean_size": 11.8, "mean_absolute_difference_in_changes_between_members_as_percent_of_their_mean_size": null}}}]}